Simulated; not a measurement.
{"formula": "ScAg4Sn", "space_group": "P6/mmm", "property": "Bader charges", "method": {"name": "r²SCAN, with Bader's analysis of the density", "program": "our DFT code", "known_error": "In our tests on over 100 crystals, our DFT code's and VASP's mean charges of an element differed by 0.01 e in the median, and by about 0.3 e at most, in perchlorates, where our DFT code's match a calculation with all the electrons."}, "notes": ["A Bader charge is not an oxidation state: in a salt it's usually smaller, and in an alloy it also counts how the atoms share the space.", "Our own script averages the atoms' charges, and gives any maximum of the density on a bond between two like atoms of a non-metal or metalloid to those atoms.", "Electrons between the atoms, as in an electride, count as an atom's unless the density has a maximum there.", "The values leave out spin–orbit coupling."], "values": {"mean_charges_e": {"Sc": 1.56, "Ag": -0.32, "Sn": -0.27}, "mean_basin_volumes_Å3": {"Sc": 11.9, "Ag": 20.0, "Sn": 24.2}}, "structure": {"cell": {"a": 4.792, "c": 5.844}, "sites": [["Sc", "1a", 0, 0, 0], ["Ag", "4h", "1/3", "2/3", 0.2429], ["Sn", "1b", 0, 0, 0.5]], "relaxed_in": "r²SCAN", "starting_structure": "a calculated one from the Alexandria database"}, "ground_state": {"method": "r²SCAN", "program": "our DFT code", "energy_above_hull_meV_per_atom": 105, "magnetic_order": "none"}, "run_times": {"this_property": ["Our DFT code, r²SCAN single point with Bader charges (6 atoms, 1,089 k-points): 16 s on 4 vCPUs (AMD EPYC)."]}}